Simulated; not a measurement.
{"formula": "LiSr2ReN4", "space_group": "P2_1/m", "property": "surface energy and band edges", "of": {"face": "(0 0 1)", "termination": "Sr, with N at 0.39 Å beneath it as cut"}, "method": {"name": "r²SCAN on a slab, with HSE06 for the band edges that are marked so", "program": "dft", "known_error": "In our tests on ten faces, ionisation energies were on average 0.4 eV off in HSE06 and 0.8 in r²SCAN, and up to 1.1 and 1.7 too low (MgO), and seven faces' affinities 0.3 and 0.4 eV off on average, and up to 0.9 and 1.2; the surface energy is untested."}, "notes": ["The cut breaks 16.6 Sr–N (2.69 to 2.85 Å) and 5.5 Li–N (2.20 Å) bonds per nm², for the two new faces together.", "The slab is bare and stoichiometric. A learned potential (PET-OMat) chose its cut and starting positions, from which r²SCAN relaxed it, with its middle held. A reconstruction may have been missed.", "The values leave out spin–orbit coupling.", "The remaining notes are on the crystal's structure and ground state.", "The gap in r²SCAN is typically 20 to 30% too narrow, by our tests."], "values": {"surface_energy_J_per_m2": 0.85, "ionisation_energy_eV": 3.17, "electron_affinity_eV": 0.97, "ionisation_energy_hse06_eV": 3.59, "electron_affinity_hse06_eV": 0.73, "gap_at_face_eV": 2.2, "tensile_surface_stress_averaged_over_directions_N_per_m": -0.6, "outer_atoms_move_out_from_slab_middle_A": {"Sr": -0.23}}, "structure": {"cell": {"a": 6.167, "b": 5.852, "c": 6.888, "beta": 106.51}, "sites": [["Li", "2e", 0.1904, 0.25, 0.3106], ["Sr", "2e", 0.7175, 0.25, 0.4311], ["Sr", "2e", 0.7614, 0.25, 0.9432], ["Re", "2e", 0.2168, 0.25, 0.798], ["N", "2e", 0.3817, 0.25, 0.0625], ["N", "2e", 0.3994, 0.25, 0.6283], ["N", "4f", 0.0302, 0.0054, 0.7482]], "relaxed_in": "r²SCAN", "starting_structure": "a calculated one from the Materials Project", "slab": {"atoms": 48, "thickness_A": 19.8, "surface_cell": {"a": 5.85, "b": 6.17, "gamma": 90.0}}}, "ground_state": {"method": "r²SCAN", "program": "dft", "energy_above_hull_meV_per_atom": 0, "magnetic_order": "none"}, "run_times": {"this_property": ["The learned potential PET-OMat, first guess at the structure, which DFT may not use (16 atoms): 10 s on 4 vCPUs (AMD EPYC).", "The learned potential PET-OMat, screening and relaxations of candidate slabs, 3 runs (at most 128 atoms): from 96 s (1 face) to 9.6 min (15 faces) on 16 vCPUs (AMD EPYC), summing to 14 min.", "r²SCAN relaxation in a fixed cell, 6 runs (cell with vacuum): from 15 s (32 atoms, 9 k-points, 6 steps) to 51 s (96 atoms, 6 k-points, 5 steps) on 16 vCPUs (AMD EPYC), summing to 2.9 min.", "r²SCAN single point, 6 runs: from 12 s (16 atoms, 60 k-points) to 34 s (32 atoms, 12 k-points, cell with vacuum) on 4 vCPUs (AMD EPYC), summing to 2.0 min.", "r²SCAN single point, 6 runs (cell with vacuum): from 13 s (64 atoms, 3 k-points) to 44 s (96 atoms, 8 k-points) on 16 vCPUs, summing to 2.3 min.", "r²SCAN single point with band energies, 3 runs (cell with vacuum): from 40 s (48 atoms, 12 k-points, bands at 22 k-points) to 91 s (96 atoms, 8 k-points, bands at 18 k-points) on 16 vCPUs (AMD EPYC), summing to 2.9 min.", "r²SCAN single point with band energies, 2 runs (16 atoms, bands at 1 k-point): 7 s (40 k-points) and 7 s (30 k-points) on 4 vCPUs (AMD EPYC).", "HSE06 single point with band energies (16 atoms, 40 k-points, bands at 1 k-point): 16 s on 16 vCPUs (AMD EPYC).", "HSE06 single point, 3 runs (cell with vacuum): from 23 s (32 atoms, 6 k-points) to 63 s (64 atoms, 3 k-points) on 16 vCPUs (AMD EPYC), summing to 1.9 min.", "Together these used 6.7 vCPU-hours.", "These runs were for 3 cuts of its faces together."]}}